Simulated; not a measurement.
{"formula": "SrPt2InSb", "space_group": "P2_1/m", "property": "Mössbauer parameters", "of": {"nucleus": "121Sb"}, "method": {"name": "r²SCAN", "program": "dft", "known_error": "In our tests its isomer shifts missed 16 measured ones by 0.5 mm/s on average, and its quadrupole couplings missed 83 measured ones of various elements, three of them Sb's, by 10% in the median."}, "notes": ["The parameters are for atoms at rest. Velocities are for the γ ray of 37.13 keV. The coupling is eQVzz, for the ground level's tabulated quadrupole moment Q of −543 mb (Stone, IAEA, INDC(NDS)-0833, 2021).", "The isomer shift is against InSb, from the density at the nucleus by a straight line that is fitted to the measured shifts of 16 sites. In our tests that line put InSb itself at +0.47 mm/s, and not at zero. How well it ranks similar crystals hasn't been tested.", "Spin–orbit coupling is left out, which can move the gradients at and beside Pt, In and Sb. In our tests it moved some heavy elements' by next to nothing, and Bi's in Bi₂Se₃ by over half."], "structure": {"cell": {"a": 4.73, "b": 4.566, "c": 10.745, "beta": 92.19}, "sites": [["Sr", "2e", 0.2365, 0.25, 0.2431], ["Pt", "2e", 0.2652, 0.25, 0.6357], ["Pt", "2e", 0.8154, 0.25, 0.0035], ["In", "2e", 0.7543, 0.25, 0.5039], ["Sb", "2e", 0.3013, 0.25, 0.8791]], "relaxed_in": "r²SCAN", "starting_structure": "a calculated one from the Open Quantum Materials Database"}, "values": {"sites": {"Sb": {"isomer_shift_mm_per_s": 1.38, "quadrupole_coupling_mm_per_s": -1.99, "Vzz_1e21_V_per_m2": 4.54, "asymmetry": 0.19, "Vzz_axis": "at 33° to its shortest bond (to Pt)"}}}, "ground_state": {"method": "r²SCAN", "program": "dft", "energy_above_hull_meV_per_atom": 35, "magnetic_order": "none"}, "notes_on_the_results": {"notes": ["By Löwdin's projections, Sb's valence shell holds 1.54 s and 3.41 p electrons, of which the p orbital along the axis of Vzz holds 1.10 electrons, and the two across it 1.15 each on average. These counts move charge from anions to cations, so they compare only between sites with like neighbours, and to about 0.03 electron. In our tests an imbalance of under 0.2 electron followed the gradient poorly. In a few test crystals an s electron was worth about −19 mm/s of shift, and a p electron +1."]}, "run_times": {"this_property": ["r²SCAN single point with electric field gradients, 2 runs (10 atoms): 22 s (784 k-points) and 37 s (1,690 k-points) on 16 vCPUs (AMD EPYC).", "r²SCAN single point (10 atoms, 384 k-points): 18 s on 16 vCPUs (AMD EPYC).", "Together these used 21 vCPU-minutes."]}}